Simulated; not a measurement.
{"formula": "Ag2MgNiF6", "space_group": "Fm-3m", "property": "magnetic ground state among collinear orders", "method": {"name": "r²SCAN+U (U = 2.4 eV on Ni)", "program": "dft", "known_error": "On oxides and halides with a U in our tests, it told rightly whether a magnet has a net moment or is an antiferromagnet in 158 of 184, missed measured ordered moments by 0.3 μB on average, and gave an order to 10 of 11 that really have none. Its competing phases and elements may have used one too. Put on one zero, their energies agreed within 0.13 meV per atom in nine of ten, but about one magnetic run in fifty ended in another state."}, "notes": ["The moments are spins alone, and a site's is that within a sphere whose radius is about 0.4 of its atom's shortest bond.", "In our tests on five chlorides and bromides, the gap in r²SCAN with a U was up to 1.5 eV too narrow. We have tested no fluoride, whose gap may be several eV too narrow."], "caution": "Some of these results are doubtful; see the notes after them.", "values": {"magnetic_order": "antiferromagnetic", "kind_of_order_is_decided_in_this_method": true, "net_moment_μB_per_formula_unit": 0.0, "site_moments_μB": {"Ni": [1.75, -1.75]}, "list_of_orders": [{"order": "the ground state's order (spins opposed in 2/3 of the Ni–Ni pairs at 5.56 Å)", "energy_meV_per_magnetic_atom": -0.8}, {"order": "spins opposed in half of the Ni–Ni pairs at 5.56 Å", "energy_meV_per_magnetic_atom": -0.6}, {"order": "parallel spins", "energy_meV_per_magnetic_atom": 0}, {"order": "no moments", "energy_meV_per_magnetic_atom": 3113}]}, "structure": {"cell": {"a": 7.862}, "sites": [["Ag", "8c", 0.25, 0.25, 0.25], ["Mg", "4a", 0, 0, 0], ["Ni", "4b", 0.5, 0.5, 0.5], ["F", "24e", 0.248, 0, 0]], "relaxed_in": "r²SCAN+U (U = 2.4 eV on Ni)", "starting_structure": "a calculated one from the Alexandria database"}, "ground_state": {"method": "r²SCAN+U", "program": "dft", "energy_above_hull_meV_per_atom": 24}, "notes_on_the_results": {"notes": ["By their coarse meshes of k-points, the list's energies can be several meV off.", "The lowest orders that were compared lie within 1 meV per magnetic atom of each other, so in this method the crystal would order only below about 10 K, if at all, unless other pairs of spins couple more strongly.", "Spins are opposed in 2/3 of the Ni–Ni pairs at 5.56 Å and in none at 7.86 Å. The spins form alternating (100) layers, 3.9 Å apart.", "This is the lowest state found from four collinear starts. The list's distances and energies, per Ni, are from rougher runs with fewer k-points, on the structure relaxed from parallel spins. With the full k-points, and relaxed only where that promised a gain, this state lies 0.8 meV per Ni below parallel spins. Relaxing this order promised next to no gain, so its structure is the one to which the parallel start relaxed. In the list, the state at +3113 is a metal."]}}